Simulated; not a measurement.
{"formula": "Ag3PdF7", "space_group": "Cm", "property": "effective masses", "method": {"name": "r²SCAN without spin–orbit coupling or phonons, as the bare bands' conductivity masses, averaged over each edge's carriers at 300 K", "program": "The DFT code and BoltzTraP2 26.3.1"}, "notes": ["A carrier's mass is the harmonic mean over directions.", "The distance to the next band is the least at one k-point, among the states within 0.1 eV of the edge.", "Values are capped at 50 mₑ. A heavier mass is only rough, and the interpolation's noise can make it far too light.", "Coordinates of k are in the reciprocal axes of the conventional cell.", "The remaining notes are on the crystal's structure and ground state.", "r²SCAN puts Cu's and Ag's filled d levels too high, so such a compound's gap is typically 1 to 2 eV too narrow, and can close."], "caution": "Some of these results are doubtful; see the notes after them.", "values": {"electron_mass_mₑ": 2.8, "electron_masses_by_direction_mₑ": {"at 12° from the normal to the bc plane": 1.9, "along b": 3.5, "at 12° from c": 4.0}, "electron_density_of_states_mass_mₑ": 4.8, "effective_density_of_conduction_states_at_300_K_per_cm3": 2.7e+20, "conduction_bottom_at": "zone-boundary point k = (0.5, 0.5, −0.5)", "distance_to_the_next_conduction_band_eV": 0.17, "hole_mass_mₑ": 5.2, "hole_masses_by_direction_mₑ": {"at 19° from the normal to the ab plane": 2.8, "at 19° from a": 5.2, "along b": "over 50"}, "hole_density_of_states_mass_mₑ": 9.5, "effective_density_of_valence_states_at_300_K_per_cm3": 7.3e+20, "valence_top_at": "near k = (0.43, 0, −0.47)", "distance_to_the_next_valence_band_eV": 0.02}, "structure": {"cell": {"a": 7.78, "b": 7.771, "c": 5.798, "beta": 118.3}, "sites": [["Ag", "2a", 0, 0, 0], ["Ag", "4b", 0.0012, 0.2366, 0.406], ["Pd", "2a", 0.4944, 0, -0.0852], ["F", "2a", 0.3564, 0, 0.1218], ["F", "2a", 0.6437, 0, 0.7268], ["F", "2a", 0.98, 0, 0.602], ["F", "4b", 0.1586, 0.3161, 0.1444], ["F", "4b", 0.3318, 0.1788, 0.6825]], "relaxed_in": "r²SCAN", "starting_structure": "a calculated one from the Alexandria database"}, "ground_state": {"method": "r²SCAN", "program": "dft", "energy_above_hull_meV_per_atom": 29, "magnetic_order": "none"}, "notes_on_the_results": {"notes": ["Holes, whose edge lies at a point near k = (0.43, 0, −0.47): 2.78 mₑ at 19° from the normal to the ab plane, 5.20 at 19° from a and 52 along b, with a harmonic mean of 5.25. Their density-of-states mass, with all bands and valleys, is 9.46 mₑ. At the edge's own wavevector, the next band lies 0.19 eV lower. Among the states within 0.1 eV of the edge, that vertical distance falls to about 0.02 eV.", "The gap of these bands, 0.83 eV, is well under HSE06's with spin–orbit coupling, 1.74, so their edges may be other states than the real ones, or have other shapes.", "The remaining notes are on the crystal's structure and ground state.", "The crystal's relaxation moved far from the starting structure."], "on_the_method": {"known_error": "We have no test on bands as narrow as its holes', whose masses depend strongly on the functional, and whose real carriers often hop as small polarons."}}, "run_times": {"this_property": ["r²SCAN single point with band energies, 5 runs (11 atoms, 144 k-points): from 12 s (bands at 97 k-points) to 24 s (bands at 320 k-points) on 16 vCPUs (AMD EPYC), summing to 1.7 min.", "r²SCAN single point with band energies (11 atoms, 144 k-points, bands at 1 k-point): 15 s on 4 vCPUs (AMD EPYC).", "BoltzTraP2, band interpolation and Boltzmann transport (11 atoms, 4 bands, 612 irreducible k-points): 8 s on 4 vCPUs (AMD EPYC).", "Together these used 28 vCPU-minutes."]}}